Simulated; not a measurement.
{"formula": "NiIrSi2", "space_group": "Pmc2_1", "property": "orbital make-up of the electronic states", "method": {"name": "r²SCAN, with Löwdin's projections of the states", "program": "our DFT code", "known_error": "In our tests on 61 crystals, our DFT code and VASP agreed within 0.05 eV on a centre and 1 point on a share nine times in ten, but another choice of orbitals often changes a share by 10 to 60% of itself, and typically moves a centre by 0.1 eV, or by 0.3 for an early metal's d and 0.7 for a metal's p."}, "notes": ["Our DFT code projects the states on free atoms' orbitals, made orthogonal by Löwdin's method, and our own script averages over energy, so counts and shares are approximate.", "A shell's centre is the mean energy of the middle 80% of its filled states, over all its element's atoms, and its marks are the means around their 10% and 90% points. Its count includes its share of the bonds, so a formally empty shell has one too.", "Energies are from the Fermi level, and states are counted down to −12 eV, or −17 for Si 3p. A shell may have gaps between its marks, so its centre is a mean and needn't be a level. Weight in a distant band can pull a mark far out, and the centre too.", "Densities of states are of both spins, and are converged to about 5%, except beside narrow peaks and in dips. Those at the Fermi level are averaged over about 0.1 eV, so beside a steep edge they take in its tail.", "The rest of the states lies in shells that aren't named, such as most elements' outer s, or in no orbital, as between the atoms. Most metals' empty p shells aren't projected on, so their neighbours' counts and shares take in part of that weight.", "These states are calculated without spin–orbit coupling, which would split Ir 5d."], "structure": {"cell": {"a": 3.312, "b": 5.906, "c": 5.368}, "sites": [["Ni", "2a", 0, 0.0481, 0], ["Ir", "2b", 0.5, 0.4373, 0.0059], ["Si", "2a", 0, 0.3131, 0.3227], ["Si", "2b", 0.5, 0.1684, 0.6786]], "relaxed_in": "r²SCAN", "starting_structure": "a calculated one from the Open Quantum Materials Database"}, "values": {"filled_shells": {"Ni 3d": {"electrons_per_atom": 8.9, "centre_eV": -2.74, "lower_mark_eV": -4.4, "upper_mark_eV": -1.4}, "Ir 5d": {"electrons_per_atom": 8.1, "centre_eV": -3.76, "lower_mark_eV": -6.9, "upper_mark_eV": -1.2}, "Si 3p": {"electrons_per_atom": 2.8, "centre_eV": -4.69, "lower_mark_eV": -8.9, "upper_mark_eV": -1.4}}, "states_at_the_fermi_level_per_eV_per_atom": 0.31, "mean_states_per_eV_per_atom_in_ranges_from_the_fermi_level": {"−1.5 to 0 eV": 0.48, "−0.3 to 0 eV": 0.34, "0 to 0.3 eV": 0.27, "0 to 1.5 eV": 0.23}, "shares_at_the_fermi_level_percent": {"Ir 5d": 31, "Ni 3d": 28, "Si 3p": 28, "the rest": 13}, "states_at_the_fermi_level_per_eV_per_atom_of_its_element": {"Ni 3d": 0.35, "Ir 5d": 0.38, "Si 3p": 0.17}}, "ground_state": {"method": "r²SCAN", "program": "our DFT code", "energy_above_hull_meV_per_atom": 29, "magnetic_order": "none"}, "notes_on_the_results": {"notes": ["Within 1.5 eV of the Fermi level the density of states, per eV and atom and averaged over about 0.1 eV, is highest (0.92) at −1.30 eV. Within 1.5 eV of the Fermi level it is lowest (0.19) at +0.75 eV.", "The remaining notes are on the crystal's structure and ground state.", "Another structure of this formula, one from our own calculations in space group Pmn2_1, lies 29 meV per atom below the crystal."]}, "run_times": {"this_property": ["Our DFT code, r²SCAN single point with density of states (8 atoms, 462 k-points, 2,640-point k-mesh for the density of states): 28 s on 16 vCPUs (AMD EPYC)."]}}